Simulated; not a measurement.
{"formula": "Mg5SnCl12", "space_group": "C2/m", "property": "orbital make-up of the electronic states", "method": {"name": "r²SCAN+rVV10, with Löwdin's projections of the states", "program": "our DFT code", "known_error": "In our tests on 61 crystals, our DFT code and VASP agreed within 0.05 eV on a centre and 1 point on a share nine times in ten, but another choice of orbitals often changes a share by 10 to 60% of itself, and typically moves a centre by 0.1 eV, or by 0.3 for an early metal's d and 0.7 for a metal's p."}, "notes": ["Our DFT code projects the states on free atoms' orbitals, made orthogonal by Löwdin's method, and our own script averages over energy, so counts and shares are approximate.", "A shell's centre is the mean energy of the middle 80% of its filled states, over all its element's atoms, and its marks are the means around their 10% and 90% points. Its count includes its share of the bonds, so a formally empty shell has one too.", "Energies are from the valence-band top, and states are counted down to −17 eV. A shell may have gaps between its marks, so its centre is a mean and needn't be a level. Weight in a distant band can pull a mark far out, and the centre too.", "The shares of the highest filled and the lowest empty state are means over any states that are degenerate with them. Those within 0.3 eV can differ, since a flatter band nearby can outweigh that state.", "The rest of the states lies in shells that aren't named, such as most elements' outer s, or in no orbital, as between the atoms. Most metals' empty p shells aren't projected on, so their neighbours' counts and shares take in part of that weight.", "These states are calculated without spin–orbit coupling, which would split Sn 5p.", "The remaining notes are on the crystal's structure and ground state.", "The gap of a halide in r²SCAN+rVV10 is typically 25 to 35% too narrow, by our tests."], "structure": {"cell": {"a": 6.451, "b": 11.172, "c": 11.848, "beta": 100.45}, "sites": [["Mg", "2a", 0, 0, 0], ["Mg", "4g", 0, 0.3334, 0], ["Mg", "4h", 0, 0.1667, 0.5], ["Sn", "2d", 0, 0.5, 0.5], ["Cl", "4i", 0.1699, 0, 0.6242], ["Cl", "4i", 0.3726, 0, 0.1156], ["Cl", "8j", 0.1292, 0.1663, 0.8865], ["Cl", "8j", 0.2272, 0.3142, 0.6243]], "relaxed_in": "r²SCAN+rVV10", "starting_structure": "a calculated one from the Alexandria database"}, "values": {"filled_shells": {"Sn 5s": {"electrons_per_atom": 2.0, "centre_eV": -4.45, "lower_mark_eV": -7.6, "upper_mark_eV": -0.1}, "Sn 5p": {"electrons_per_atom": 1.4, "centre_eV": null, "lower_mark_eV": null, "upper_mark_eV": -2.8}, "Cl 3p": {"electrons_per_atom": 5.7, "centre_eV": -3.02, "lower_mark_eV": -4.5, "upper_mark_eV": -2.0}}, "shares_within_0.3_eV_of_the_valence_band_top_percent": {"Cl 3p": 63, "Sn 5s": 35, "the rest": 2}, "shares_within_0.3_eV_of_the_conduction_band_bottom_percent": {"Sn 5p": 75, "Cl 3p": 14, "the rest": 11}, "shares_of_the_highest_filled_state_percent": {"Cl 3p": 65, "Sn 5s": 32, "the rest": 2}, "shares_of_the_lowest_empty_state_percent": {"Sn 5p": 75, "Cl 3p": 12, "the rest": 13}}, "ground_state": {"method": "r²SCAN+rVV10", "program": "our DFT code", "energy_above_hull_meV_per_atom": 35, "magnetic_order": "none"}, "notes_on_the_results": {"notes": ["Part of Sn 5p lies far down, among the s bands, which pull its lower mark down to −15.3 eV, and can pull its centre too, which comes out at −5.62 eV, so neither is given as a value."]}, "run_times": {"this_property": ["Our DFT code, r²SCAN+rVV10 single point with density of states (18 atoms, 75 k-points, 500-point k-mesh for the density of states): 52 s on 16 vCPUs (Intel Xeon)."]}}